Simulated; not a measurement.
{"formula": "BaGeSe2", "space_group": "Pmc2_1", "property": "piezoelectric response", "method": {"name": "r²SCAN+rVV10, from the Berry phases and stresses of strained cells, the Born charges and the vibrations at Γ, at 0 K, with the response to a field in r²SCAN", "program": "dft", "known_error": "In our tests of r²SCAN on three crystals like wurtzite, d₃₃ was 2 to 20% from the measured one, and a soft crystal's coefficients, or those whose electrons' and atoms' parts largely cancel, can be much further off."}, "notes": ["The coefficients are the independent ones of one domain, in Voigt's notation, with x along a and y in the plane of a and b. e is for a held strain, and d for a free crystal. Both change sign in the inverted crystal."], "caution": "Some of these results are doubtful; see the notes after them.", "values": {"largest_longitudinal_e_C_per_m2": 0.29, "largest_longitudinal_d_pC_per_N": 4.6, "largest_shear_d_pC_per_N": 11.3, "size_of_hydrostatic_d_pC_per_N": 3.1, "largest_longitudinal_g_mV_m_per_N": 26.5, "largest_thickness_coupling_k2_percent": 0.6, "largest_shear_thickness_coupling_k2_percent": 1.1, "largest_clamped_film_e31f_C_per_m2": 0.25, "largest_harvesting_figure_GPa": 0.25, "e_C_per_m2": {"e15": -0.29, "e24": -0.09, "e31": -0.09, "e32": -0.15, "e33": -0.13}, "d_pC_per_N": {"d15": -11.3, "d24": -4.4, "d31": -0.1, "d32": -1.9, "d33": -1.0}, "elastic_constants_GPa": {"C11": 59.7, "C12": 30.3, "C13": 22.5, "C22": 59.4, "C23": 25.9, "C33": 75.4, "C44": 20.7, "C55": 26.0, "C66": 34.4}}, "structure": {"cell": {"a": 4.284, "b": 4.554, "c": 11.793}, "sites": [["Ba", "2a", 0, 0.2101, 0], ["Ge", "2b", 0.5, 0.3822, 0.2296], ["Se", "2a", 0, 0.277, 0.716], ["Se", "2b", 0.5, 0.2936, 0.43]], "relaxed_in": "r²SCAN+rVV10", "starting_structure": "a calculated one from the Open Quantum Materials Database"}, "ground_state": {"method": "r²SCAN+rVV10", "program": "dft", "energy_above_hull_meV_per_atom": 82, "magnetic_order": "none"}, "notes_on_the_results": {"notes": ["The longitudinal e is largest in size along (x, y, z) = (0.77, 0.00, 0.64), at −0.29 C/m². Of that, −0.09 comes from the electrons with the atoms held, and −0.20 from the atoms' shifts, to which the vibration at 70 cm⁻¹ (58% Se, 29% Ba and 13% Ge, by kinetic energy) gives −0.15.", "A plate's most nearly longitudinal thickness vibration has a coupling k² of up to 0.6%, with the plate's normal along (x, y, z) = (0.73, 0.00, 0.68). Along it, the static permittivity with the cell held is 24.0, and the stiffness against stretching is 70 GPa. A shear thickness vibration's k² is up to 1.1%, with the normal along a. Its motion is along (x, y, z) = (0.00, 0.00, 1.00), with an e of 0.29 C/m² in size and a stiffness at zero field of 26.0 GPa. The static permittivity along that normal is 33.9.", "In a film that its substrate holds in the plane, the transverse coefficient e₃₁,f, which is the charge on its faces for a stretch in the plane, is up to 0.25 C/m² in size, with the film's normal along (x, y, z) = (0.84, 0.00, 0.54). With that normal, e₃₁,f is +0.25 C/m² for a stretch along (x, y, z) = (−0.54, 0.00, 0.84), against +0.03 for one across that. Of the +0.25, −0.24 comes from the electrons with the atoms held, and +0.49 from the atoms' shifts. The harvesting figure e₃₁,f²/ε is up to 0.25 GPa, with the normal along (x, y, z) = (0.81, 0.00, 0.58), where e₃₁,f is 0.24 C/m² in size and the film's relative permittivity is 26.7.", "In size, the largest longitudinal d is 4.6 pC/N, along (x, y, z) = (0.80, 0.00, 0.61). The largest voltage coefficient g of a plate with electrodes on its faces, which is d over the free crystal's permittivity, both along its normal, is 26.5 mV m/N, along (x, y, z) = (0.00, 0.80, 0.60). The largest shear coefficient of any cut is 11.3 pC/N in size, with the field along a, and the shear in a plane that contains the field. The hydrostatic coefficient, which is the polarisation that an equal pressure on all sides gives, is 3.1 pC/N in size. For a field along the polar axis, in whichever sense gives the larger result, the least of the three principal strain coefficients is 0.1 pC/N. That is no further from zero than its error of 0.8 pC/N, so its sign isn't settled.", "A run warned that its k-mesh is coarse for the Berry phase, since the states at two neighbouring points overlap by only 0.80. So e and the figures that follow from it may be off, by an amount that we haven't tested.", "The remaining notes are on the crystal's structure and ground state.", "At its size, the gap in r²SCAN+rVV10 is typically 20 to 40% too narrow, by our tests, and can be under half the real one."]}, "run_times": {"this_property": ["r²SCAN+rVV10 finite-difference Γ-point phonons with their ground state (8 atoms, 100 k-points): 89 s on 16 vCPUs (Intel Xeon).", "r²SCAN DFPT permittivity and Born charges with their ground state (8 atoms, 100 k-points, 400-point k-mesh for the density and further k-points of its own for the field's response): 80 s on 16 vCPUs (AMD EPYC).", "r²SCAN+rVV10 single point with Berry-phase polarisation, 7 runs (8 atoms, 192 k-points): 34 to 51 s each on 4 vCPUs (Intel Xeon), summing to 4.9 min.", "Together these used 65 vCPU-minutes."]}}